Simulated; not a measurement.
{"formula": "Cr4GeC2S", "space_group": "P-6m2", "property": "magnetic ground state among collinear orders", "method": {"name": "r²SCAN", "program": "dft", "known_error": "On metals of V to Ni other than oxides and halides in our tests, it told rightly whether a magnet has a net moment or is an antiferromagnet in 82 of 96, made strong magnets' net moments 14% too large on average, and gave moments to 13 of 22 that have no magnetic order. Its competing phases and elements may have used any of our builds. Put on one zero, their energies agreed within 0.13 meV per atom in nine of ten, but about one magnetic run in fifty ended in another state."}, "notes": ["The moments are spins alone, and a site's is that within a sphere whose radius is about 0.4 of its atom's shortest bond.", "A label such as Cr1 counts that element's sites, in the structure's order.", "Plain r²SCAN's moments in the antiferromagnetic metals that we tested were about right where the measured ones are large, but 1 to 2 μB too high where those are about 2 μB or less. Plain r²SCAN also gives moments, small or large, to many metals that have no magnetic order."], "caution": "Some of these results are doubtful; see the notes after them.", "values": {"magnetic_order": "antiferromagnetic", "kind_of_order_is_decided_in_this_method": false, "net_moment_μB_per_formula_unit": 0.0, "site_moments_μB": {"Cr1": [2.17, -2.17], "Cr2": [2.06, -2.06], "Ge": [0.1, -0.1]}, "list_of_orders": [{"order": "the ground state's order (spins opposed in all of the Cr1–Cr2 pairs at 2.75 Å, all of the Cr1–Cr1 pairs at 3.28 Å, none of the Cr2–Cr2 pairs at 3.91 Å and all of the Cr1–Cr1 pairs at 4.48 Å)", "energy_meV_per_magnetic_atom": -136}, {"order": "spins opposed in all of the Cr1–Cr2 pairs at 2.75 Å, none of the Cr1–Cr1 pairs at 3.28 Å, none of the Cr2–Cr2 pairs at 3.91 Å and none of the Cr1–Cr1 pairs at 4.48 Å", "energy_meV_per_magnetic_atom": -130}, {"order": "spins opposed in all of the Cr1–Cr2 pairs at 2.75 Å, all of the Cr1–Cr1 pairs at 3.28 Å, all of the Cr2–Cr2 pairs at 3.91 Å and all of the Cr1–Cr1 pairs at 4.48 Å", "energy_meV_per_magnetic_atom": -116}, {"order": "parallel spins", "energy_meV_per_magnetic_atom": 0}]}, "structure": {"cell": {"a": 3.105, "c": 11.324}, "sites": [["Cr", "2g", 0, 0, 0.3551], ["Cr", "2h", "1/3", "2/3", 0.1767], ["Ge", "1a", 0, 0, 0], ["C", "2i", "2/3", "1/3", 0.2617], ["S", "1d", "1/3", "2/3", 0.5]], "relaxed_in": "r²SCAN", "starting_structure": "a calculated one from the Open Quantum Materials Database"}, "ground_state": {"method": "r²SCAN", "program": "dft", "energy_above_hull_meV_per_atom": 11}, "notes_on_the_results": {"notes": ["By their coarse meshes of k-points, the list's energies can be several meV off.", "The magnetic order is undecided, since the lowest states are too close to rank with confidence. One of them has a net moment of 0.8 μB per formula unit, and the values are for another. Spins are opposed in all of the Cr1–Cr2 pairs at 2.70 Å and in none of the Cr1–Cr1 pairs at 3.11 Å.", "This is the lowest state found from 24 collinear starts. The list's distances and energies, per Cr, are from rougher runs with fewer k-points, on the structure relaxed from parallel spins. With the two compared states relaxed and with the full k-points, this state lies 159 meV per Cr below parallel spins. The list leaves out further states, from −106 up."]}}